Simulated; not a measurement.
{"formula": "NbCoNi", "space_group": "Cmcm", "property": "Bader charges", "method": {"name": "r²SCAN, with Bader's analysis of the density", "program": "our DFT code", "known_error": "In our tests on over 100 crystals, our DFT code's and VASP's mean charges of an element differed by 0.01 e in the median, and by about 0.3 e at most, in perchlorates, where our DFT code's match a calculation with all the electrons."}, "notes": ["A Bader charge is not an oxidation state: in a salt it's usually smaller, and in an alloy it also counts how the atoms share the space.", "Our own script averages the atoms' charges, and gives any maximum of the density on a bond between two like atoms of a non-metal or metalloid to those atoms.", "Electrons between the atoms, as in an electride, count as an atom's unless the density has a maximum there.", "The remaining notes are on the crystal's structure and ground state.", "r²SCAN puts the magnetic metals Cr, Fe and Co too low in energy beside many of their compounds, so one that has been made can seem unstable, most of all where that element is among its competing phases.", "r²SCAN can give a metal moments that are too large, or that the real one lacks, and can choose the wrong order."], "caution": "The crystal's structure or ground state is in some doubt; see the notes after the results.", "structure": {"cell": {"a": 3.402, "b": 11.673, "c": 3.939}, "sites": [["Nb", "4c", 0, 0.0947, 0.25], ["Co", "4c", 0, 0.4167, 0.25], ["Ni", "4c", 0, 0.7563, 0.25]], "relaxed_in": "r²SCAN", "starting_structure": "a calculated one from the Alexandria database"}, "values": {"mean_charges_e": {"Nb": 1.04, "Co": -0.54, "Ni": -0.51}, "mean_basin_volumes_Å3": {"Nb": 13.3, "Co": 13.1, "Ni": 12.7}}, "ground_state": {"method": "r²SCAN", "program": "our DFT code", "energy_above_hull_meV_per_atom": 58, "magnetic_order": "antiferromagnetic"}, "notes_on_the_results": {"notes": ["The remaining notes are on the crystal's structure and ground state.", "In its magnetic order, a distortion strains the crystal by up to 0.2%, which is averaged out in the structure that is given."]}, "run_times": {"this_property": ["Our DFT code, r²SCAN single point with Bader charges (12 atoms, 588 k-points, spin-polarised): 60 s on 16 vCPUs (AMD EPYC)."]}}